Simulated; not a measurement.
{"formula": "Ba4YbRu3O12", "space_group": "Cm", "property": "Mössbauer parameters", "of": {"nucleus": "99Ru"}, "method": {"name": "r²SCAN", "program": "dft", "known_error": "In our tests its isomer shifts missed 11 measured ones by 0.06 mm/s on average, of a range of 1.9."}, "notes": ["The parameters are for atoms at rest. Velocities are for the γ ray of 89.4 keV. The coupling is eQVzz, for the excited level's tabulated quadrupole moment Q of +231 mb (Stone, IAEA, INDC(NDS)-0833, 2021). A site's number counts its element's sites in the structure's order.", "The hyperfine field rests on the calculated magnetic order, leaves out its orbital and dipolar parts, which can be as large, and isn't given as a value. In our tests on two oxides, with parallel spins, it was 0.9 and 2.9 times the measured one.", "The isomer shift is against Ru metal, from the density at the nucleus by a straight line that is fitted to the measured shifts of 11 sites. Four of those are complex ions, which we calculated in salts of our own choice. We haven't compared this nucleus's calculated couplings with measured ones.", "Spin–orbit coupling is left out, which can move the gradients at and beside Yb. In our tests it moved some heavy elements' by next to nothing, and Bi's in Bi₂Se₃ by over half.", "The gradients are those of the magnetic state, whose order, uneven filling of the orbitals or slight distortion can give a site a gradient or an asymmetry that the structure's symmetry forbids.", "The gradient at Ru depends on how its open d shell is filled, which spin–orbit coupling, left out here, can change. In our tests on four salts of Fe with nearly degenerate d orbitals, the splittings were mostly 1.6 to 3 times too large.", "The remaining notes are on the crystal's structure and ground state.", "The crystal's structure is within 0.1 Å of space group C2/m.", "r²SCAN binds trivalent Yb too weakly, by about 0.6 eV for each Yb atom beyond its usual error, and divalent YbCl₂ by 0.4, in our tests against measurement. It also puts Yb's filled 4f levels too high, which narrows the gap of a compound of divalent Yb or closes it.", "Beside the open 4f shell of trivalent Ce, Eu or Yb, the gap in r²SCAN usually opens at the 4f levels, and was 4 to 8 times too narrow in our tests on five oxides.", "The magnetic orders were compared without spin–orbit coupling, which is strong on Ru, and can change which is lowest.", "r²SCAN can choose the wrong magnetic order, or give one to a crystal that really has none."], "caution": "The crystal's structure or ground state is in some doubt; see the notes after the results.", "structure": {"cell": {"a": 10.154, "b": 5.889, "c": 10.242, "beta": 109.96}, "sites": [["Ba", "2a", 0, 0, 0], ["Ba", "2a", 0.1534, 0, 0.4643], ["Ba", "2a", 0.4137, 0, 0.2434], ["Ba", "2a", 0.567, 0, 0.7117], ["Yb", "2a", 0.2835, 0, 0.8555], ["Ru", "2a", 0.6986, 0, 0.0936], ["Ru", "2a", 0.7832, 0, 0.3539], ["Ru", "2a", 0.8682, 0, 0.6173], ["O", "2a", 0.0603, 0, 0.7343], ["O", "2a", 0.5062, 0, 0.9759], ["O", "2a", 0.6691, 0, 0.4764], ["O", "2a", 0.9002, 0, 0.2337], ["O", "4b", 0.1606, 0.2664, 0.2227], ["O", "4b", 0.2483, 0.262, 0.9901], ["O", "4b", 0.3186, 0.2631, 0.721], ["O", "4b", 0.4033, 0.2661, 0.4875]], "relaxed_in": "r²SCAN", "starting_structure": "a guess, made by putting other elements into another crystal's structure, and relaxing or resizing it with learned potentials"}, "values": {"sites": {"Ru1": {"isomer_shift_mm_per_s": -0.06, "quadrupole_coupling_mm_per_s": -0.53, "Vzz_1e21_V_per_m2": -6.8, "asymmetry": 0.12, "Vzz_axis": "at 68° to its shortest bond (to O)", "contact_hyperfine_field_T": null}, "Ru2": {"isomer_shift_mm_per_s": -0.25, "quadrupole_coupling_mm_per_s": -1.08, "Vzz_1e21_V_per_m2": -14.0, "asymmetry": 0.57, "Vzz_axis": "at 68° to its shortest bond (to O)", "contact_hyperfine_field_T": null}, "Ru3": {"isomer_shift_mm_per_s": -0.03, "quadrupole_coupling_mm_per_s": -0.39, "Vzz_1e21_V_per_m2": -5.0, "asymmetry": 0.12, "Vzz_axis": "at 61° to its shortest bond (to O)", "contact_hyperfine_field_T": null}}, "mean_isomer_shift_mm_per_s": -0.11}, "ground_state": {"method": "r²SCAN", "program": "dft", "energy_above_hull_meV_per_atom": 0, "magnetic_order": "antiferromagnetic"}, "notes_on_the_results": {"notes": ["At Ru1 the calculation gives a contact hyperfine field of size 39.0 T.", "At Ru2 the calculation gives a contact hyperfine field of size 20.0 T.", "At Ru3 the calculation gives a contact hyperfine field of size 39.2 T.", "By Löwdin's projections, Ru1's d orbitals hold 6.12 electrons, and dxy + dx²−y² − (dxz + dyz)/2 − dz² is −0.19, with z along the axis of Vzz; Ru2's d orbitals hold 6.35 electrons, and dxy + dx²−y² − (dxz + dyz)/2 − dz² is −0.39, with z along the axis of Vzz; Ru3's d orbitals hold 6.10 electrons, and dxy + dx²−y² − (dxz + dyz)/2 − dz² is −0.14, with z along the axis of Vzz. These counts move charge from anions to cations, so they compare only between sites with like neighbours, and to about 0.03 electron. A positive imbalance makes Vzz more positive, but uneven p orbitals, which aren't counted, often outweigh it.", "The remaining notes are on the crystal's structure and ground state.", "The crystal's relaxation began in space group R-3m with 20 atoms in the primitive cell, and didn't keep that symmetry.", "The ground state's band edges weren't searched for again with spin–orbit coupling, so its gap with that may be too wide."]}, "run_times": {"this_property": ["r²SCAN single point with electric field gradients, with its SCF unconverged, 3 runs (40 atoms, spin-polarised): from 16 min (96 k-points) to 70 min (200 k-points) on 16 vCPUs, summing to 1.8 h.", "r²SCAN single point with electric field gradients, 2 runs (40 atoms, spin-polarised): 18 min (96 k-points) and 20 min (200 k-points) on 32 vCPUs.", "r²SCAN single point, with its SCF unconverged (40 atoms, 196 k-points, spin-polarised): 16 min on 16 vCPUs (AMD EPYC).", "r²SCAN single point (40 atoms, 196 k-points, spin-polarised): 42 min on 32 vCPUs (Intel Xeon).", "Together these used 75 vCPU-hours."]}}